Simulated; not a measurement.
{"formula": "SrLa3Cr4O12", "space_group": "Cm", "property": "altermagnetism and spin splitting", "method": {"name": "r²SCAN+U (U = 1 eV on Cr)", "program": "dft", "known_error": "Its classing of a given order agreed with a second analysis for all 137 antiferromagnets in our tests, so it is as sure as the calculated order and structure."}, "notes": ["These values belong to the calculated collinear order, which may well not be the real one, and another order would have others.", "The remaining notes are on the crystal's structure and ground state.", "r²SCAN+U can choose the wrong magnetic order, or give one to a crystal that really has none."], "caution": "Some of these results are doubtful; see the notes after them.", "values": {"is_altermagnet": false, "largest_spin_moment_within_a_sphere_μB": 2.21, "best_other_order_less_best_altermagnet_meV_per_magnetic_atom": null}, "structure": {"cell": {"a": 7.792, "b": 7.65, "c": 7.78, "beta": 90.5}, "sites": [["Sr", "2a", 0, 0, 0], ["La", "2a", 0.0008, 0, 0.4942], ["La", "2a", 0.4947, 0, 0.4981], ["La", "2a", 0.5034, 0, 0.9945], ["Cr", "4b", 0.2491, 0.2499, 0.2462], ["Cr", "4b", 0.2489, 0.2498, 0.7487], ["O", "2a", 0.2262, 0, 0.7753], ["O", "2a", 0.2864, 0, 0.2187], ["O", "2a", 0.7161, 0, 0.2806], ["O", "2a", 0.7745, 0, 0.7094], ["O", "4b", 0.2446, 0.2829, 0.9977], ["O", "4b", 0.2488, 0.2152, 0.4974], ["O", "4b", 0.4992, 0.2182, 0.7444], ["O", "4b", 0.4989, 0.2806, 0.2554]], "relaxed_in": "r²SCAN+U (U = 1 eV on Cr)", "starting_structure": "a calculated one from the Materials Project"}, "ground_state": {"method": "r²SCAN+U", "program": "dft", "energy_above_hull_meV_per_atom": 7, "magnetic_order": "antiferromagnetic"}, "notes_on_the_results": {"notes": ["In the calculated order, spins are parallel out to 3.83 Å, and opposed in all of the Cr1–Cr2 pairs at 3.87 Å and in all of the Cr1–Cr1 pairs at 3.90 Å. An element's sites are numbered as they come in the structure. The real crystal's pattern can be another.", "It isn't an altermagnet, since a translation takes one spin's atoms to the other's, which makes the two spins' bands the same at every k-point. Of the orders that were searched, the best altermagnet lies within 4 meV per Cr of it, which is too close to rank. That compares the best order of each sort on the structure and k-points of the search's rougher runs, and so leaves out what each gains by relaxing. The two oppose about the same shares of the near pairs of spins, so a list of orders by those shares may show them as one.", "The remaining notes are on the crystal's structure and ground state.", "The crystal's relaxation began in space group P1 with 20 atoms in the primitive cell, and ended within 0.03 Å of the higher symmetry of space group Cm.", "The ground state's Fermi level lies about 0.3 eV below a gap of about 2.0 eV, with 2 holes between them for every 40 atoms. A functional without exact exchange, or a high symmetry, can spread out a carrier that the real crystal traps.", "The crystal comes out as a metal with its U, which suits insulators: a U favours moments, and an order of charges or orbitals that would open a gap can be missed."]}}